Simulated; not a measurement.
{"formula": "VRhAu", "space_group": "Cmcm", "property": "Mössbauer parameters", "of": {"nucleus": "197Au"}, "method": {"name": "r²SCAN", "program": "dft", "known_error": "Those of linear gold(I) were 11 to 38% too small, and those of square-planar gold(III) up to 1.9 mm/s off, most of all where the measured one is near zero."}, "notes": ["Spin–orbit coupling is left out, which can move the gradients at and beside Au. In our tests it moved some heavy elements' by next to nothing, and Bi's in Bi₂Se₃ by over half."], "structure": {"cell": {"a": 2.761, "b": 16.605, "c": 3.924}, "sites": [["V", "4c", 0, 0.0429, 0.25], ["Rh", "4c", 0, 0.4031, 0.25], ["Au", "4c", 0, 0.2017, 0.25]], "relaxed_in": "r²SCAN", "starting_structure": "a calculated one from the Alexandria database"}, "values": {"sites": {"Au": {"isomer_shift_mm_per_s": null, "quadrupole_splitting_mm_per_s": -1.75, "Vzz_1e21_V_per_m2": -16.0, "asymmetry": 0.44, "Vzz_axis": "along a (towards a neighbouring Au)"}}}, "ground_state": {"method": "r²SCAN", "program": "dft", "energy_above_hull_meV_per_atom": 74, "magnetic_order": "none"}, "notes_on_the_results": {"notes": ["The parameters are for atoms at rest. Velocities are for the γ ray of 77.3 keV. The splitting has the sign of eQVzz, for the ground level's tabulated quadrupole moment Q of +547 mb (Stone, IAEA, INDC(NDS)-0833, 2021).", "At Au the isomer shift comes out as +1.60 mm/s.", "By Löwdin's projections in the DFT code, Au's d orbitals hold 9.70 electrons, and dxy + dx²−y² − (dxz + dyz)/2 − dz² is 0.00, with z along the axis of Vzz. These counts move charge from anions to cations, so they compare only between sites with like neighbours, and to about 0.03 electron. A positive imbalance makes Vzz more positive, but uneven p orbitals, which aren't counted, often outweigh it.", "The isomer shift is against a source in Pt, from the density at the nucleus by a straight line that is fitted to the measured shifts of 12 sites. It misses those by nearly a fifth of their range, so the shift isn't given as a value."]}, "run_times": {"this_property": ["r²SCAN single point with electric field gradients (6 atoms, 4,320 k-points): 57 s on 4 vCPUs (Intel Xeon).", "r²SCAN single point with electric field gradients on a coarser k-mesh as a check (6 atoms, 2,000 k-points): 51 s on 4 vCPUs (Intel Xeon).", "r²SCAN single point (6 atoms, 1,188 k-points): 27 s on 4 vCPUs (AMD EPYC).", "Together these used 9.0 vCPU-minutes."]}}